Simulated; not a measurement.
{"title": "Dissociative adsorption, on bare monoclinic HfO₂(-111): ZnEt₂ dissociates at its bond to Et", "sort": "dissociative adsorption", "process": "Steps of this sort occur in chemical vapour and atomic layer deposition. These molecules and this surface are one of many combinations that were calculated for comparison, and need not be a working process.", "equation": "ZnEt₂ → ZnEt* + Et*", "notation": "A star marks what is bound to the surface. Et is ethyl.", "surface": "bare monoclinic HfO₂(-111)", "molecules": ["ZnEt₂, diethylzinc (DEZ)"], "series": [{"series": "on several surfaces: ZnEt₂ dissociates at its bond to Et", "what_changes": "the surface", "here": "bare monoclinic HfO₂(-111)"}, {"series": "on bare monoclinic HfO₂(-111): ZnEt₂ loses one Et after another, the first as it arrives from the gas", "what_changes": "the number of ligands already lost", "here": 0}], "method": {"slab": "The slab was cut from the bulk crystal, with 3 trilayers, of which the lowest is held. Its back is bare and relaxed. The cell has r²SCAN+rVV10's own lattice constants. For this record DFT relaxed all but the 36 held atoms of the slab's 108 (Hf₃₆O₇₂), in a periodic cell of 11.87 by 12.09 Å at 114° (1.31 nm²) that is 27.5 Å high. Any DFT that went into making the slab beforehand, as for its lattice constants, was done in our DFT code, another plane-wave PAW code.", "dft": "Plane-wave PAW DFT in VASP 6.6.1, with a cutoff of 500 eV, the Γ point alone, Gaussian smearing of 0.01 eV and a dipole correction. Each gas is one molecule in a box, at the same cutoff. The PAW datasets are VASP's C_GW_new, H_GW, Hf_sv_GW, O_GW_new and Zn_GW, whose projectors are applied in real space on slabs. Structures were converged on r²SCAN+rVV10's own forces, to 0.03 eV/Å unless a doubt says otherwise, by our optimiser, in which a learned potential only chooses the next point. Each energy is then a single point from a fresh start, with its total moment held at a whole number. Where a closed shell on a slab had orbitals that polarise easily, or a narrow gap, a start with opposed moments was tried too, and a triplet if that won, if the gap was narrow or, in r²SCAN+rVV10, if one atom had filled and empty levels close together. A molecule with a small gap was tried at other total moments. Other methods began from r²SCAN+rVV10's moments, and on a slab kept an open shell's total. The lowest state is given, and that search can miss a lower one. The values in HSE06-D3(BJ), rev-vdW-DF2 and RPBE are such single points on r²SCAN+rVV10's structures, and not those methods' own minima or saddles. RPBE has no dispersion term, so can put a state that dispersion binds, as it does a large adsorbed molecule, far too high. Short launches in RPBE start each run, seed its spins, and print the charges of r²SCAN+rVV10's orbitals, which they then hold still. Their energies and forces, of which VASP can warn, aren't used.", "search": "Paths were searched with the potential PET-MAD (PET-MAD-S 1.6, learned from r²SCAN without spin), with D3(BJ) added. From 16 choices of reacting atoms it relaxed 224 poses with the bonds half made, tried to climb from 33 of them to saddles, and drove the bonds from 20 other starts, and found 29 paths, repeats included. The choices were of these sorts: with the molecule's Zn brought to an O atom bonded to two Hf, and its C to a Hf atom bonded to six O, across the bond between those; with the molecule's Zn brought to an O atom bonded to two Hf, and its C to a Hf atom bonded to six O; with the molecule's Zn brought to an O atom bonded to three Hf, and its C to a Hf atom bonded to six O, across the bond between those; with the molecule's Zn brought to an O atom bonded to three Hf, and its C to a Hf atom bonded to six O; with the molecule's Zn brought to an O atom bonded to four Hf, and its C to a Hf atom bonded to six O; with the molecule's Zn brought to an O atom bonded to four Hf, and its C to a Hf atom bonded to six O, across the bond between those. A second learned potential made 190 further searches for saddles and relaxed 200 poses of the adsorbed gas. The path that is given began as the second potential's proposal. 6 of the lowest paths were then tried in DFT. The record gives one that runs downhill from the gas if there is one, and otherwise the lowest, preferring those without side reactions. Each saddle has a negative curvature in DFT, and was followed down on both sides. A lower path, or another reaction altogether, may exist. Any barrier between the gas and the path's start wasn't searched for in DFT.", "zero_point_terms": "They are harmonic, from the vibrations of 19 atoms at and around the reacting bonds, with all the others held. Each is for r²SCAN+rVV10's own states, and needn't suit a method whose value is between others. None is given for a value whose free molecule isn't wholly among those atoms. DFT's are from central differences of 0.03 Å, which soften the turning of an X–H, so that a free H₂'s or HF's reads up to about 200i cm⁻¹. "}, "known_errors": ["This sort of step missed our check against measurements. Against 2 measured activation energies of water's and methanol's sticking on Si(001), with zero-point terms added, r²SCAN+rVV10 was off by 0.45 eV on average (123% of their mean size), and too low in each. On the same structures the error was 0.27 eV (74%) in HSE06-D3(BJ), 0.33 eV (92%) in rev-vdW-DF2, 0.15 eV (40%) in RPBE. An apparent activation energy of sticking is only a rough measure of the saddle's energy from the gas. No precursor was checked. These checks, and any counts of repeated searches, are from calculations in our DFT code, another code. On our DFT code's structures for 81 cases, VASP's barriers and energies differed from that code's by a mean 0.016 eV in r²SCAN+rVV10 (1.4% of their mean size), by 0.009 eV or less in HSE06-D3(BJ) and RPBE (under 1%), and by 0.031 eV in rev-vdW-DF2 (3%). In the 38 quickest of 64 cases that were repeated whole, r²SCAN+rVV10's values differed by a median 0.013 eV (1%). But three of those searches ended with another path or site, and had values up to fourfold, or 1.5 eV, apart.", "In 97 random steps of this kind, searched with one potential, a second search with twice the tries found a path more than 0.1 eV lower, or one with no barrier, in 16, where barriers averaged 0.9 eV. Three slower ones hadn't ended, and neither search can find a mechanism that wasn't among its routes.", "In our DFT code, a finer k-mesh moved barriers and reaction energies by under 0.01 eV on average (under 1%), and by 0.17 eV at most.", "Energies are electronic ones, extrapolated to no smearing, with no zero-point, thermal or entropy terms and no spin–orbit coupling. They hold for this slab and coverage, and the slab's size wasn't varied for this case."], "doubts": ["Some of these results are doubtful; see the notes after them."], "reacting_bonds": {"site_and_mechanism": "with the molecule's Zn brought to an O atom bonded to two Hf, and its C to a Hf atom bonded to six O, across the bond between those", "bonds_to_form": ["Zn109–O107", "C111–Hf97"], "bonds_to_break": ["Zn109–C111"], "bonds_free_to_break_or_stay": ["O107–Hf97"]}, "outcome": "One saddle was found on the path.", "values": [{"quantity": "barrier", "definition": "The energy of the saddle less that of the adsorbed complex. The path itself starts 0.42 eV above the latter, and no barrier between those two was calculated.", "eV": {"r²SCAN+rVV10": 0.72, "HSE06-D3(BJ)": 0.64, "rev-vdW-DF2": 0.63, "RPBE": 0.28}, "agreement": "The slab's 3 methods with dispersion span 0.09 eV, or 12% of r²SCAN+rVV10's value.", "zero_point_term_to_add_eV": {"r²SCAN+rVV10": 0.01}}, {"quantity": "saddle's energy from the gas", "definition": "The energy of the saddle less that of the reactants apart. It's negative where the saddle lies below the gas's level.", "eV": {"r²SCAN+rVV10": -0.95, "HSE06-D3(BJ)": -1.03, "rev-vdW-DF2": -0.54, "RPBE": 0.81}, "agreement": "The slab's 3 methods with dispersion agree on the sign, and span 0.49 eV, or 52% of r²SCAN+rVV10's value. RPBE, without dispersion, has the opposite sign to r²SCAN+rVV10."}, {"quantity": "reverse barrier", "definition": "The energy of the saddle less that of the path's end.", "eV": {"r²SCAN+rVV10": 0.11, "HSE06-D3(BJ)": 0.12, "rev-vdW-DF2": 0.14, "RPBE": 0.2}, "agreement": "The slab's 3 methods with dispersion span 0.03 eV, or 27% of r²SCAN+rVV10's value.", "zero_point_term_to_add_eV": {"r²SCAN+rVV10": 0.01}}, {"quantity": "largest rise", "definition": "Each method's own largest rise from one state to a later one, between the reactants and the products, among the states that it calculated. In r²SCAN+rVV10 it's from the adsorbed complex to the saddle.", "eV": {"r²SCAN+rVV10": 0.72, "HSE06-D3(BJ)": 0.64, "rev-vdW-DF2": 0.63, "RPBE": 0.81}, "agreement": "The slab's 3 methods with dispersion span 0.09 eV, or 12% of r²SCAN+rVV10's value.", "zero_point_term_to_add_eV": {"r²SCAN+rVV10": 0.01}}, {"quantity": "adsorption energy", "definition": "The energy of the adsorbed complex less that of the reactants apart. It's negative where the gas binds, before it reacts. Only places near the reacting sites were searched.", "eV": {"r²SCAN+rVV10": -1.67, "HSE06-D3(BJ)": -1.67, "rev-vdW-DF2": -1.17, "RPBE": 0.52}, "agreement": "The slab's 3 methods with dispersion agree on the sign, and span 0.50 eV, or 30% of r²SCAN+rVV10's value. RPBE, without dispersion, has the opposite sign to r²SCAN+rVV10."}, {"quantity": "reaction energy", "definition": "The energy of the path's end less that of the reactants apart. It's negative where the step releases energy. The product is the minimum in which this path ends, and may not be the lowest.", "eV": {"r²SCAN+rVV10": -1.06, "HSE06-D3(BJ)": -1.15, "rev-vdW-DF2": -0.68, "RPBE": 0.61}, "agreement": "The slab's 3 methods with dispersion agree on the sign, and span 0.47 eV, or 44% of r²SCAN+rVV10's value. RPBE, without dispersion, has the opposite sign to r²SCAN+rVV10."}, {"quantity": "reaction energy to the lowest product found", "definition": "The same equation's energy, to the lowest product of a separate search over sites and conformers, which a learned potential proposed and DFT relaxed. No path to that product was calculated. This case's series take this value. Its route or site, before it relaxed: with the molecule's Zn brought to an O atom bonded to two Hf, and its C to a Hf atom bonded to six O, across the bond between those. In it Hf97 is bonded to O94, O107, O103, O73, O76, C118 and O100; O107 is bonded to Zn109, Hf83 and Hf97; Zn109 is bonded to O107 and C111; C118 is bonded to H122, H123, C117 and Hf97.", "eV": {"r²SCAN+rVV10": -1.28, "HSE06-D3(BJ)": -1.34, "rev-vdW-DF2": -0.9, "RPBE": 0.61}, "agreement": "The slab's 3 methods with dispersion agree on the sign, and span 0.44 eV, or 34% of r²SCAN+rVV10's value. RPBE, without dispersion, has the opposite sign to r²SCAN+rVV10."}], "rate_constants": {"about": "log₁₀ of rates in s⁻¹ over one saddle at one site, by harmonic transition-state theory. Each takes its method's energies, and r²SCAN+rVV10's quantum vibrations of the atoms that the zero-point terms cover, with those under 50 cm⁻¹ raised to that. The spread is that of the methods with dispersion. It isn't the whole error, since tunnelling, other paths, anharmonic motion and the other atoms' entropy are left out. None is given where a barrier is too low for the theory, or from a molecule that the method binds by under 3kT. They haven't been checked against measurements, and aren't rates of growth or etching.", "tables": [{"of": "From the adsorbed complex over the saddle. The molecule can desorb instead, so this doesn't rank gases by how readily they react.", "rates": [{"celsius": 100, "log10_per_second": {"r²SCAN+rVV10": 2.5, "HSE06-D3(BJ)": 3.5, "rev-vdW-DF2": 3.7, "RPBE": null}, "spread_in_decades": 1.2}, {"celsius": 200, "log10_per_second": {"r²SCAN+rVV10": 4.6, "HSE06-D3(BJ)": 5.4, "rev-vdW-DF2": 5.5, "RPBE": null}, "spread_in_decades": 0.9}, {"celsius": 300, "log10_per_second": {"r²SCAN+rVV10": 6.0, "HSE06-D3(BJ)": 6.6, "rev-vdW-DF2": 6.7, "RPBE": null}, "spread_in_decades": 0.7}, {"celsius": 400, "log10_per_second": {"r²SCAN+rVV10": 6.9, "HSE06-D3(BJ)": 7.5, "rev-vdW-DF2": 7.6, "RPBE": null}, "spread_in_decades": 0.7}]}, {"of": "Backwards from the path's end over the saddle.", "rates": [{"celsius": 100, "log10_per_second": {"r²SCAN+rVV10": 11.0, "HSE06-D3(BJ)": 10.9, "rev-vdW-DF2": 10.6, "RPBE": 9.8}, "spread_in_decades": 0.4}, {"celsius": 200, "log10_per_second": {"r²SCAN+rVV10": 11.3, "HSE06-D3(BJ)": 11.3, "rev-vdW-DF2": 11.1, "RPBE": 10.4}, "spread_in_decades": 0.2}, {"celsius": 300, "log10_per_second": {"r²SCAN+rVV10": 11.6, "HSE06-D3(BJ)": 11.5, "rev-vdW-DF2": 11.3, "RPBE": 10.8}, "spread_in_decades": 0.3}, {"celsius": 400, "log10_per_second": {"r²SCAN+rVV10": 11.7, "HSE06-D3(BJ)": 11.7, "rev-vdW-DF2": 11.5, "RPBE": 11.1}, "spread_in_decades": 0.2}]}]}, "notes": ["HSE06-D3(BJ)'s exact exchange is on VASP's coarser grid (PRECFOCK = Fast). "], "states": {"about": "All of these are r²SCAN+rVV10's, unless a key names another method. An atom's number is its place in the cell, and a bonded neighbour is any atom within about 1.3 times the sum of the covalent radii, which at a saddle can be a mere contact. Energies count from the surface before the step, with any arriving gas far away. An imaginary wavenumber is from DFT's curvature along a direction that the optimiser's model gave, so its size is roughly a lower limit. A slab's gap and edges are those of the whole thin slab at its k-points, surface states and underside included, so they aren't the material's own. Where a molecule has no bound empty level, its LUMO is a state of its box. The dipole is the whole cell's, and is positive where its positive end is on top. Bader's charges are from VASP's smooth valence density, in basins that critic2 found, and in tests lay up to 0.23 e from those of our DFT code (about 6% of Si's, and 10% of H's). ", "in_order": [{"state": "the surface before the step", "is": "a minimum", "lengths_Å": {"O107–Hf97": 1.97}, "bonded_neighbours_Å": {"Hf97": "O107 1.97, O73 1.99, O94 2.11, O76 2.24, O103 2.25, O100 2.25", "O107": "Hf97 1.97, Hf83 1.97"}, "bader_charges_e": {"Hf97": 2.62, "O107": -1.21}, "gap_eV": {"r²SCAN+rVV10": 4.52, "HSE06-D3(BJ)": 5.61}, "band_edges_from_the_vacuum_eV": {"r²SCAN+rVV10": {"highest_filled": -6.86, "lowest_empty": -2.34}, "HSE06-D3(BJ)": {"highest_filled": -7.55, "lowest_empty": -1.94}}, "dipole_e_Å": -0.01}, {"state": "the arriving gas", "is": "a molecule of ZnC₄H₁₀", "lengths_Å": {"Zn109–C111": 1.93}, "bonded_neighbours_Å": {"Zn109": "C111 1.93, C118 1.93", "C111": "H115 1.10, H116 1.10, C110 1.53, Zn109 1.93"}, "bader_charges_e": {"Zn109": 0.74, "C111": -0.27}, "homo_lumo_gap_eV": {"r²SCAN+rVV10": 5.14, "HSE06-D3(BJ)": 5.56}}, {"state": "the adsorbed complex", "is": "a minimum off the path, the lowest that was found with the gas whole, which may lie at another site", "energy_eV": -1.67, "lengths_Å": {"Zn109–C111": 2.03, "Zn109–Hf97": 2.85, "Zn109–O107": 2.09}, "bonded_neighbours_Å": {"Hf97": "O73 2.03, O107 2.05, O94 2.08, O76 2.22, O103 2.22, O100 2.32, C111 2.76", "O107": "Hf83 2.00, Hf97 2.05, Zn109 2.09", "Zn109": "C118 1.98, C111 2.03, O107 2.09, O100 2.26", "C111": "H115 1.10, H116 1.10, C110 1.53, Zn109 2.03, Hf97 2.76"}, "bader_charges_e": {"Hf97": 2.62, "O107": -1.26, "Zn109": 0.93, "C111": -0.39, "sum over the atoms from the gas": 0.01}, "gap_eV": {"r²SCAN+rVV10": 3.7, "HSE06-D3(BJ)": 4.65}, "dipole_e_Å": 0.2, "other_bonds_since_the_reactants": "O100–Zn109 formed"}, {"state": "the path's start", "is": "a minimum", "energy_eV": -1.25, "lengths_Å": {"Zn109–O107": 1.99, "C111–Hf97": 2.72, "Zn109–C111": 2.04, "O107–Hf97": 2.06}}, {"state": "the saddle", "is": "a saddle", "energy_eV": -0.95, "lengths_Å": {"Zn109–O107": 1.83, "C111–Hf97": 2.32, "Zn109–C111": 2.79, "O107–Hf97": 2.12}, "angles_deg": {"C111–Zn109–O107": 82, "Hf97–O107–Zn109": 103, "Zn109–C111–Hf97": 74, "O107–Hf97–C111": 89}, "bonded_neighbours_Å": {"Hf97": "O94 2.10, O107 2.12, O73 2.18, O103 2.20, O76 2.21, O100 2.35, C111 2.32", "O107": "Zn109 1.83, Hf83 2.04, Hf97 2.12", "Zn109": "O107 1.83, C118 1.92", "C111": "H115 1.10, H116 1.12, C110 1.53, Hf97 2.32"}, "bader_charges_e": {"Hf97": 2.6, "O107": -1.26, "Zn109": 0.97, "C111": -0.42, "sum over the atoms from the gas": 0.08}, "gap_eV": {"r²SCAN+rVV10": 3.3, "HSE06-D3(BJ)": 4.24}, "dipole_e_Å": 0.12}, {"state": "the path's end", "is": "a minimum", "energy_eV": -1.06, "lengths_Å": {"Zn109–O107": 1.83, "C111–Hf97": 2.27, "Zn109–C111": 3.43, "O107–Hf97": 2.14}, "bonded_neighbours_Å": {"Hf97": "O94 2.10, O107 2.14, O103 2.20, O73 2.21, O76 2.22, O100 2.34, C111 2.27", "O107": "Zn109 1.83, Hf83 2.06, Hf97 2.14", "Zn109": "O107 1.83, C118 1.92", "C111": "H115 1.10, H116 1.11, C110 1.52, Hf97 2.27"}, "bader_charges_e": {"Hf97": 2.59, "O107": -1.26, "Zn109": 0.96, "C111": -0.32, "sum over the atoms from the gas": 0.09}, "gap_eV": {"r²SCAN+rVV10": 3.16, "HSE06-D3(BJ)": 4.12}, "dipole_e_Å": 0.09}]}, "structures": {"about": "Positions in Å of the reacting groups and the atoms that hold them, with the vacuum along +z. The slab is periodic in its plane, so two bonded atoms may be printed a cell apart. The minima and saddles are r²SCAN+rVV10's.", "the path's start": "O73 0.38 10.04 12.33; O76 -2.37 10.92 12.66; Hf83 2.08 9.11 13.30; O94 0.74 12.50 13.86; Hf97 -0.58 10.88 13.95; O100 -1.69 8.88 14.16; O103 -1.68 12.80 14.25; O107 1.05 9.96 14.80; Zn109 -0.05 9.41 16.37; C110 -2.71 9.89 17.10; C111 -1.60 10.75 16.46; H112 -3.58 10.50 17.39; H113 -3.07 9.11 16.41; H114 -2.37 9.37 18.00; H115 -1.27 11.51 17.18; H116 -2.10 11.37 15.71; C117 -0.63 6.66 16.77; C118 0.21 7.78 17.39; H119 -1.67 6.95 16.58; H120 -0.17 6.33 15.82; H121 -0.68 5.74 17.36; H122 -0.12 7.94 18.43; H123 1.26 7.47 17.45", "the saddle": "O73 0.37 9.93 12.36; O76 -2.37 10.91 12.68; Hf83 2.09 9.10 13.25; O94 0.73 12.49 13.84; Hf97 -0.62 10.90 14.03; O100 -1.70 8.82 14.18; O103 -1.68 12.82 14.24; O107 1.13 10.01 14.81; Zn109 0.49 8.93 16.14; C110 -1.90 9.93 17.34; C111 -1.54 10.85 16.17; H112 -2.77 10.30 17.89; H113 -2.15 8.91 17.01; H114 -1.09 9.85 18.07; H115 -1.29 11.84 16.57; H116 -2.50 11.05 15.65; C117 -0.56 6.37 16.96; C118 0.38 7.49 17.41; H119 -1.58 6.74 16.76; H120 -0.19 5.88 16.05; H121 -0.66 5.58 17.71; H122 0.07 7.88 18.38; H123 1.39 7.08 17.55", "the path's end": "O73 0.37 9.90 12.35; O76 -2.38 10.92 12.68; Hf83 2.09 9.10 13.22; O94 0.74 12.48 13.85; Hf97 -0.63 10.90 14.04; O100 -1.72 8.83 14.15; O103 -1.69 12.81 14.25; O107 1.12 9.95 14.83; Zn109 1.15 8.62 16.09; C110 -1.16 9.72 17.15; C111 -1.46 10.83 16.16; H112 -1.82 9.70 18.03; H113 -1.26 8.73 16.69; H114 -0.15 9.82 17.56; H115 -1.24 11.81 16.62; H116 -2.56 10.88 15.99; C117 0.34 6.10 17.24; C118 1.45 7.15 17.30; H119 -0.64 6.52 17.47; H120 0.27 5.63 16.25; H121 0.52 5.28 17.95; H122 1.55 7.55 18.31; H123 2.42 6.69 17.06"}, "notes_on_the_results": {"doubts": ["The path's start lies 0.42 eV above the adsorbed complex. No path up to it was converged, so a higher saddle may lie there. Or a much easier way may start from that complex."]}, "run_times": ["search for the step's paths with the learned potential PET-MAD and D3(BJ) (123 atoms): 6,565 s on 16 vCPUs (AMD EPYC).", "first guesses at the step's saddles with the learned potential PET-MAD and D3(BJ) (123 atoms): 602 s on 16 vCPUs (AMD EPYC).", "searches for saddles and their ends with a learned potential, and not DFT, 3 runs (123 atoms): 37 to 626 s each on one shared H100.", "turning groups about their bonds, with no energies: 3 s on 4 vCPUs (AMD EPYC).", "relaxations with a learned potential, and not DFT, 2 runs (123 atoms): 39 to 78 s each on one shared H100.", "checks of the proposed structures with the learned potential PET-MAD and D3(BJ), 2 runs (123 atoms): 43 to 511 s each on 8 vCPUs (AMD EPYC).", "r²SCAN+rVV10 relaxation in VASP, with the learned potential PET-MAD choosing the steps, 9 runs (108 to 123 atoms): 834 to 1,962 s each on 32 vCPUs (AMD EPYC, Intel Xeon).", "r²SCAN+rVV10 single point in VASP, after a rough start in RPBE, 12 runs (108 to 123 atoms): 473 to 1,095 s each on 32 vCPUs (AMD EPYC, Intel Xeon).", "r²SCAN+rVV10 relaxation of a molecule in VASP, with the learned potential PET-MAD choosing the steps, 3 runs (15 atoms): 373 to 7,446 s each on 8 vCPUs (AMD EPYC).", "r²SCAN+rVV10 single point of a molecule in VASP, after a rough start in RPBE (15 atoms): 295 s on 8 vCPUs (AMD EPYC).", "r²SCAN+rVV10 search for saddles and their ends in VASP, with the learned potential PET-MAD choosing the steps (123 atoms): 47,471 s on 32 vCPUs (Intel Xeon).", "search for the lowest product with the learned potential PET-MAD and D3(BJ) (123 atoms): 522 s on 16 vCPUs (AMD EPYC).", "rev-vdW-DF2 single point in VASP, after a rough start in RPBE, 5 runs (108 to 123 atoms): 455 to 901 s each on 16 vCPUs (AMD EPYC, Intel Xeon).", "RPBE single point in VASP, after a rough start in RPBE, 5 runs (108 to 123 atoms): 293 to 854 s each on 16 vCPUs (AMD EPYC, Intel Xeon).", "HSE06-D3(BJ) single point in VASP, after a rough start in RPBE, 5 runs (108 to 123 atoms): 1,198 to 2,330 s each on 32 vCPUs (AMD EPYC, Intel Xeon).", "rev-vdW-DF2 single point of a molecule in VASP, after a rough start in RPBE (15 atoms): 184 s on 8 vCPUs (AMD EPYC).", "RPBE single point of a molecule in VASP, after a rough start in RPBE (15 atoms): 129 s on 8 vCPUs (AMD EPYC).", "HSE06-D3(BJ) single point of a molecule in VASP, after a rough start in RPBE (15 atoms): 168 s on 8 vCPUs (AMD EPYC).", "r²SCAN+rVV10 force constants by finite differences in VASP, 4 runs (108 to 123 atoms): 8,806 to 21,811 s each on 32 vCPUs (AMD EPYC).", "r²SCAN+rVV10 force constants by finite differences in VASP (15 atoms): 5,890 s on 8 vCPUs (Intel Xeon)."]}